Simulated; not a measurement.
{"formula": "Cu0.375Ag0.625GaSe2", "space_group": "I-42d", "property": "random alloy", "of": {"alloy": "Cu1-xAgxGaSe2", "x": 0.625}, "method": {"name": "r²SCAN on a special quasirandom cell of 96 atoms, at 0 K and without the entropy of mixing; the gap is HSE06's without spin–orbit coupling, self-consistent on one k-point, plus what a dense mesh adds in the end members, and with degenerate band edges averaged", "program": "The DFT code, and icet 4.0 for the arrangement", "known_error": "In our tests on 14 alloys of tetrahedral semiconductors, the gap (with spin–orbit coupling, where that was calculated) was on average 0.2 eV narrower than the measured one (mostly at low temperature); outside the nitrides the bowing was on average 0.1 eV off, and usually too small; and six alloys' interaction parameters lay on average 0.03 eV from those fitted to phase diagrams, usually above."}, "notes": ["The gap with spin–orbit coupling is HSE06's, less the 0.03 eV that the coupling takes from the end members' gaps in r²SCAN, in proportion.", "The distances are means over each shared site's 4 nearest atoms.", "The formation energy is relative to fcc Ag, fcc Cu, α-Ga and trigonal Se."], "values": {"band_gap_eV": 1.31, "band_gap_with_spin_orbit_eV": 1.28, "gap_type": "direct", "valence_top_at": "Γ", "conduction_bottom_at": "Γ", "bowing_at_this_x_eV": 0.3, "end_members_gaps_in_this_structure_eV": {"CuGaSe2": 1.35, "AgGaSe2": 1.4}, "mixing_energy_meV_per_atom": 8.7, "interaction_parameter_eV_per_shared_site": 0.148, "formation_energy_eV_per_atom": -0.545, "density_g_per_cm3": 5.59, "volume_Å3_per_atom": 23.68, "volume_above_vegards_law_percent": -0.1, "mean_nearest_neighbour_distances_Å": {"Cu–Se": 2.44, "Ag–Se": 2.63}}, "structure": {"cell": {"a": 5.837, "c": 11.122}, "sites": [[{"Cu": 0.375, "Ag": 0.625}, "4a", 0, 0, 0], ["Ga", "4b", 0, 0, 0.5], ["Se", "8d", 0.2688, 0.25, 0.125]], "relaxed_in": "r²SCAN", "starting_structure": "one between the relaxed CuGaSe2 and AgGaSe2, both begun in the structure of CuGaSe2, which is a measured one from the Crystallography Open Database"}, "ground_state": {"method": "r²SCAN", "program": "dft", "energy_above_hull_meV_per_atom": 9}, "notes_on_the_results": {"notes": ["The structure is the supercell's average, in CuGaSe2's symmetry, and the atoms lie up to 0.23 Å from its sites. A learned potential took the relaxation's first steps, and DFT finished it."]}, "run_times": {"this_property": ["r²SCAN single point, 3 runs (8 atoms): from 16 s (75 k-points, spin-polarised) to 24 s (256 k-points) on 4 vCPUs (Intel Xeon), summing to 56 s.", "r²SCAN relaxation (8 atoms, 5×5×5 k-mesh, 5 steps): 35 s on 4 vCPUs (Intel Xeon).", "r²SCAN single point with band energies, 2 runs (8 atoms, 147 k-points): 11 s (bands at 3 k-points) and 34 s (bands at 90 k-points) on 4 vCPUs.", "The learned potential PET-MAD, first guess at the structure, which DFT may not use (8 atoms): 12 s on 4 vCPUs (AMD EPYC).", "r²SCAN single point, 7 runs (8 atoms): from 9 s (6×6×6 k-mesh) to 13 s (96 k-points) on 4 vCPUs (AMD EPYC), summing to 77 s.", "r²SCAN relaxation, 2 runs (8 atoms): 14 s (5×5×5 k-mesh, 4 steps) and 14 s (75 k-points, 5 steps) on 4 vCPUs (AMD EPYC).", "r²SCAN relaxation (96 atoms, 2×2×2 k-mesh, 4 steps): 2.7 min on 16 vCPUs (AMD EPYC).", "r²SCAN single point with band energies, 4 runs (8 atoms): from 7 s (12 k-points, bands at 3 k-points) to 19 s (5×5×5 k-mesh, bands at 70 k-points) on 4 vCPUs (AMD EPYC), summing to 43 s.", "r²SCAN single point with band energies (96 atoms, 1 k-point, bands at 1 k-point): 34 s on 16 vCPUs (AMD EPYC).", "The learned potential PET-MAD, relaxations of the shaken end members, with the choice of their supercell (96 atoms): 58 s on 4 vCPUs (AMD EPYC).", "HSE06 single point with band energies, 4 runs (8 atoms, bands at 3 k-points): from 19 s (12 k-points) to 30 s (5×5×5 k-mesh) on 16 vCPUs (AMD EPYC), summing to 1.7 min.", "icet and the learned potential PET-MAD, search for a special quasirandom structure, and its relaxation to start DFT from (96 atoms): 67 s on 4 vCPUs (AMD EPYC).", "r²SCAN+SOC single point with band energies, 2 runs (8 atoms, 12 k-points, bands at 3 k-points): 18 s each on 4 vCPUs (AMD EPYC).", "HSE06 single point with unfolded bands (96 atoms, 1 k-point, bands at 1 k-point): 20 min on 32 vCPUs (AMD EPYC).", "Together these used 13 vCPU-hours.", "Its runs, timed or not, include those on its pure end members."]}}